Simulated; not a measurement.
{"material": "amorphous Zr₀.₉Y₀.₁O₁.₉₅ on AlGaAs₂", "family": "amorphous insulators on silicon, germanium and other cubic channels", "design": {"channel": "AlGaAs2", "host": "Zr", "guest": "Y", "share": 0.1, "nitrogen": 0}, "what": "one periodic stack of amorphous Zr₀.₉Y₀.₁O₁.₉₅ and AlGaAs₂(001), with two interfaces", "formula": "Al24Ga24Y4Zr38As40O94", "method": "A stack is periodic, with two abrupt interfaces on AlGaAs₂(001), and has no native oxide, interlayer, hydrogen or fixed charge. Both of the channel's faces end in Al and Ga. The insulator has just enough extra anions to take the electrons of the faces' cut bonds. The channel is an unstrained, ordered cell of eight atoms, and not a random alloy. The insulator was melted and quenched between the faces by the learned potential PET-MAD, with every mass set to 25 u, under restraints that keep the channel whole, its back bonds free of anions, the anions apart and the film unpolarised. Then r²SCAN relaxed it for up to about eight steps at one k-point, with the channel's inner planes held, and lined up the two sides by the potentials at their atoms. The insulator's edges are medians over 6 cells of the glass alone, which PET-MAD quenched and r²SCAN relaxed. They are from PBE0 with 1/ε∞ of exact exchange, in one snapshot of PET-MAD's zero-point and 300 K vibrations. The channel's edges are HSE06's at r²SCAN's lattice, with the valence edge raised as spin–orbit coupling raises r²SCAN's. The code is our DFT code, but for the channel's lattice and spin–orbit shift and the glass's ε∞, which are VASP's.", "check_against_measurements": {"summary": "This method failed its check, against internal photoemission from one group on 12 channels and photoemission from seven groups on silicon. Between channels, a change in the insulator's conduction edge over the channel's valence edge was 0.68 eV off (root mean square), where 0.5 was allowed and predicting no change gives 0.70. A change of insulator was 0.69 eV off for electrons, against 0.64, and 0.87 for holes, against 0.92. Without silica, both were about twice as far off as predicting no change. Against internal photoemission, the conduction edges of insulators other than silica lay 0.5 eV too low on silicon, on average, and 0.5 eV too high on germanium. Barriers for holes were 0.7 eV too high on average, and Al₂O₃'s and HfO₂'s on silicon 0.9 to 2.3 eV too high. Nine of the alloy channels weren't compared, SiGe among them. The channel's gap, which the barrier for electrons subtracts, is unchecked, as are the density, the permittivity and the bonds.", "properties": {}}, "caveats": ["The potential feels no long-range field, and it sets where the ions near the interface end up, and so the interface's dipole. Melting eight pairs again in r²SCAN moved their mean barriers by up to 0.7 eV, and the standard errors leave that out.", "A stack has a gap if r²SCAN gives it over 0.3 eV at its one k-point. The others are averaged in, and the mean is unsound if they are the majority.", "By our own rule, a cell is partly crystallised if its cations' strongest Bragg peak is over half a perfect crystal's. Glassy ones have 0.15 to 0.4 of it, and some lie between.", "The hybrid's gaps of these glasses can miss those of real films by about 2 eV either way. Silica's is 9.9 eV against a measured 8.9 (Afanas'ev and Stesmans, 2000)."], "this_stack": {"electron_barrier_ev": 1.088, "hole_barrier_ev": 2.663, "r2scan_gap_at_one_k_point_ev": 2.078}, "mean_of_all_stacks": {"electron_barrier_ev": 0.796, "hole_barrier_ev": 2.954, "percent_with_a_gap": 100.0}, "partly_crystallised": false, "strongest_bragg_peak_of_the_cations": 0.228, "mean_atom_of_the_channel_faces": {"bonds_to_insulator_anions": 2.062, "bonds_to_insulator_cations": 0.125, "bonds_along_the_face": 0.0, "share_with_under_four_bonds": 0.062}, "largest_force_left_ev_angstrom": 0.08, "quench_ps": 13.8, "structure_from_learned_potential": {"lattice_angstrom": [[11.347, 0.0, 0.0], [0.0, 11.347, 0.0], [0.0, 0.0, 30.531]], "sites_fractional": [["Al", 0.0177, 0.0548, 0.4793], ["Ga", 0.2415, 0.2224, 0.4414], ["Al", 0.0207, 0.5345, 0.4686], ["Ga", 0.226, 0.7306, 0.4599], ["Al", 0.5695, 0.9813, 0.482], ["Ga", 0.725, 0.2254, 0.4649], ["Al", 0.5451, 0.5302, 0.4692], ["Ga", 0.7529, 0.729, 0.4593], ["As", 0.1224, 0.385, 0.4191], ["As", 0.4, 0.1116, 0.4148], ["As", 0.1223, 0.889, 0.4201], ["As", 0.3806, 0.6193, 0.4229], ["As", 0.6245, 0.3773, 0.4175], ["As", 0.8767, 0.1217, 0.4213], ["As", 0.6331, 0.8726, 0.4179], ["As", 0.8846, 0.6162, 0.4142], ["Al", 0.9962, 0.2513, 0.3728], ["Ga", 0.2533, 0.0, 0.371], ["Al", 0.0054, 0.756, 0.3723], ["Ga", 0.255, 0.5015, 0.3719], ["Al", 0.5028, 0.2548, 0.3705], ["Ga", 0.7542, 0.0009, 0.3718], ["Al", 0.4977, 0.7502, 0.3734], ["Ga", 0.7504, 0.4947, 0.3707], ["As", 0.1246, 0.125, 0.3252], ["As", 0.3754, 0.375, 0.3252], ["As", 0.1246, 0.625, 0.3252], ["As", 0.3754, 0.875, 0.3252], ["As", 0.6246, 0.125, 0.3252], ["As", 0.8754, 0.375, 0.3252], ["As", 0.6246, 0.625, 0.3252], ["As", 0.8754, 0.875, 0.3252], ["Al", 0.0, 0.0, 0.2788], ["Ga", 0.25, 0.25, 0.2788], ["Al", 0.0, 0.5, 0.2788], ["Ga", 0.25, 0.75, 0.2788], ["Al", 0.5, 0.0, 0.2788], ["Ga", 0.75, 0.25, 0.2788], ["Al", 0.5, 0.5, 0.2788], ["Ga", 0.75, 0.75, 0.2788], ["As", 0.1246, 0.375, 0.2323], ["As", 0.3754, 0.125, 0.2323], ["As", 0.1246, 0.875, 0.2323], ["As", 0.3754, 0.625, 0.2323], ["As", 0.6246, 0.375, 0.2323], ["As", 0.8754, 0.125, 0.2323], ["As", 0.6246, 0.875, 0.2323], ["As", 0.8754, 0.625, 0.2323], ["Al", 0.0, 0.25, 0.1858], ["Ga", 0.25, 0.0, 0.1858], ["Al", 0.0, 0.75, 0.1858], ["Ga", 0.25, 0.5, 0.1858], ["Al", 0.5, 0.25, 0.1858], ["Ga", 0.75, 0.0, 0.1858], ["Al", 0.5, 0.75, 0.1858], ["Ga", 0.75, 0.5, 0.1858], ["As", 0.1246, 0.125, 0.1394], ["As", 0.3754, 0.375, 0.1394], ["As", 0.1246, 0.625, 0.1394], ["As", 0.3754, 0.875, 0.1394], ["As", 0.6246, 0.125, 0.1394], ["As", 0.8754, 0.375, 0.1394], ["As", 0.6246, 0.625, 0.1394], ["As", 0.8754, 0.875, 0.1394], ["Al", 0.9936, 0.0103, 0.0931], ["Ga", 0.2482, 0.2469, 0.0905], ["Al", 0.9989, 0.5032, 0.0929], ["Ga", 0.2542, 0.7445, 0.094], ["Al", 0.5019, 0.0015, 0.0895], ["Ga", 0.748, 0.246, 0.0905], ["Al", 0.5061, 0.4964, 0.0932], ["Ga", 0.7422, 0.7543, 0.0913], ["As", 0.1206, 0.3782, 0.0456], ["As", 0.3748, 0.1227, 0.0401], ["As", 0.1195, 0.875, 0.0536], ["As", 0.3938, 0.6301, 0.0473], ["As", 0.6161, 0.3664, 0.0427], ["As", 0.8771, 0.1326, 0.0406], ["As", 0.6257, 0.8805, 0.0387], ["As", 0.8697, 0.6282, 0.0468], ["Al", 0.977, 0.2874, 0.9932], ["Ga", 0.2561, 0.968, 0.0038], ["Al", 0.9783, 0.7787, 0.0062], ["Ga", 0.2762, 0.4872, 0.009], ["Al", 0.469, 0.2708, 0.9895], ["Ga", 0.7749, 0.9873, 0.9916], ["Al", 0.4824, 0.7741, 0.9912], ["Ga", 0.7635, 0.4802, 0.0035], ["O", 0.5048, 0.6895, 0.5759], ["O", 0.5099, 0.5832, 0.7719], ["Zr", 0.2325, 0.7673, 0.8295], ["Zr", 0.5092, 0.2596, 0.6418], ["O", 0.4396, 0.2695, 0.7594], ["O", 0.8511, 0.7217, 0.5949], ["O", 0.0551, 0.9456, 0.5212], ["O", 0.6424, 0.1117, 0.499], ["Zr", 0.5216, 0.4214, 0.7421], ["O", 0.3378, 0.7176, 0.8842], ["O", 0.4662, 0.1651, 0.8467], ["Zr", 0.112, 0.0949, 0.9127], ["O", 0.8949, 0.3382, 0.8841], ["O", 0.1797, 0.6618, 0.6967], ["O", 0.8661, 0.0777, 0.681], ["O", 0.2188, 0.9673, 0.6895], ["O", 0.9879, 0.9812, 0.8802], ["O", 0.8143, 0.3817, 0.593], ["O", 0.8945, 0.4082, 0.9735], ["O", 0.5433, 0.425, 0.6771], ["Zr", 0.1183, 0.466, 0.8084], ["O", 0.8934, 0.6661, 0.8934], ["Zr", 0.7882, 0.217, 0.6381], ["O", 0.375, 0.8622, 0.6194], ["Zr", 0.1688, 0.5729, 0.6397], ["O", 0.961, 0.1533, 0.5198], ["O", 0.7674, 0.0517, 0.6016], ["O", 0.7708, 0.3165, 0.5118], ["O", 0.2256, 0.6124, 0.7957], ["O", 0.5277, 0.4282, 0.5097], ["O", 0.5211, 0.721, 0.9401], ["O", 0.5404, 0.2259, 0.943], ["Zr", 0.6193, 0.0426, 0.5705], ["Zr", 0.8658, 0.1247, 0.7471], ["O", 0.4896, 0.9726, 0.9105], ["O", 0.9394, 0.4431, 0.8052], ["O", 0.7122, 0.0611, 0.7666], ["O", 0.4775, 0.8135, 0.7405], ["O", 0.2214, 0.3216, 0.8025], ["O", 0.0969, 0.659, 0.4874], ["O", 0.2021, 0.4039, 0.6591], ["O", 0.2843, 0.7952, 0.515], ["O", 0.943, 0.1924, 0.6063], ["O", 0.005, 0.9586, 0.6173], ["Zr", 0.645, 0.3867, 0.554], ["Zr", 0.6786, 0.7383, 0.5565], ["O", 0.4755, 0.0932, 0.605], ["O", 0.7422, 0.5301, 0.7456], ["Zr", 0.355, 0.6534, 0.7366], ["O", 0.339, 0.8324, 0.9808], ["O", 0.5795, 0.673, 0.8538], ["Y", 0.8214, 0.9008, 0.6418], ["O", 0.1929, 0.0443, 0.853], ["O", 0.251, 0.8037, 0.7552], ["Zr", 0.2969, 0.1785, 0.8304], ["Zr", 0.5745, 0.1825, 0.7951], ["O", 0.4092, 0.4461, 0.8832], ["Zr", 0.3296, 0.7379, 0.5786], ["O", 0.1676, 0.1141, 0.4784], ["O", 0.0711, 0.8345, 0.8033], ["Zr", 0.0644, 0.0846, 0.5738], ["O", 0.1798, 0.9762, 0.9501], ["Zr", 0.9386, 0.3216, 0.5459], ["O", 0.2368, 0.0831, 0.7747], ["O", 0.7312, 0.484, 0.8577], ["O", 0.9549, 0.6429, 0.7557], ["O", 0.1576, 0.1316, 0.6311], ["Zr", 0.2348, 0.7319, 0.938], ["Zr", 0.8399, 0.5502, 0.6219], ["O", 0.2432, 0.0193, 0.5687], ["Zr", 0.0576, 0.0122, 0.8116], ["O", 0.6176, 0.9106, 0.8362], ["O", 0.1285, 0.7816, 0.8857], ["Y", 0.553, 0.5534, 0.9074], ["O", 0.2436, 0.5603, 0.9535], ["O", 0.6273, 0.8957, 0.5272], ["Zr", 0.5228, 0.5583, 0.628], ["Zr", 0.2666, 0.4065, 0.9107], ["O", 0.3495, 0.4776, 0.7287], ["Zr", 0.8577, 0.4932, 0.909], ["O", 0.646, 0.2114, 0.6776], ["O", 0.3322, 0.5806, 0.6122], ["O", 0.712, 0.5199, 0.9468], ["O", 0.076, 0.2074, 0.7005], ["O", 0.3737, 0.8694, 0.823], ["O", 0.5, 0.4002, 0.5979], ["Zr", 0.811, 0.32, 0.8282], ["Zr", 0.0643, 0.3095, 0.6393], ["O", 0.6324, 0.6469, 0.4898], ["Zr", 0.7888, 0.6908, 0.7158], ["O", 0.0086, 0.9977, 0.7452], ["O", 0.3583, 0.2031, 0.6691], ["Zr", 0.6008, 0.1068, 0.9029], ["O", 0.4442, 0.9802, 0.6855], ["O", 0.45, 0.6719, 0.677], ["O", 0.8309, 0.2926, 0.7561], ["O", 0.1036, 0.2842, 0.5703], ["O", 0.0619, 0.732, 0.9613], ["O", 0.8999, 0.5725, 0.682], ["Zr", 0.9661, 0.8157, 0.9106], ["Y", 0.2462, 0.3053, 0.725], ["Zr", 0.322, 0.0414, 0.6363], ["O", 0.6793, 0.554, 0.5804], ["O", 0.4902, 0.0343, 0.7707], ["O", 0.6333, 0.3622, 0.7925], ["O", 0.09, 0.4295, 0.7404], ["O", 0.9331, 0.8119, 0.6949], ["O", 0.1499, 0.7093, 0.5914], ["Zr", 0.2677, 0.9757, 0.5077], ["O", 0.7265, 0.0418, 0.939], ["Zr", 0.4917, 0.8313, 0.8738], ["O", 0.1357, 0.4736, 0.8739], ["Zr", 0.6205, 0.9011, 0.7723], ["O", 0.4328, 0.0034, 0.5073], ["Zr", 0.0582, 0.04, 0.6792], ["Zr", 0.345, 0.9576, 0.7444], ["Zr", 0.5277, 0.834, 0.6675], ["O", 0.2361, 0.2323, 0.8925], ["O", 0.6443, 0.2298, 0.5893], ["O", 0.3563, 0.3707, 0.9753], ["O", 0.638, 0.8652, 0.6109], ["Zr", 0.0629, 0.7635, 0.7372], ["O", 0.6955, 0.187, 0.848], ["O", 0.967, 0.4683, 0.5143], ["O", 0.6901, 0.8541, 0.7004], ["Zr", 0.9159, 0.4457, 0.7336], ["O", 0.0442, 0.2097, 0.9524], ["O", 0.8976, 0.3418, 0.6722], ["O", 0.8263, 0.7614, 0.5124], ["Y", 0.0055, 0.7639, 0.5448], ["O", 0.0196, 0.493, 0.6134], ["O", 0.8888, 0.8708, 0.9722], ["O", 0.9413, 0.1458, 0.8088], ["O", 0.7218, 0.7433, 0.7778], ["Zr", 0.6668, 0.5885, 0.8054], ["O", 0.6887, 0.6343, 0.6588]]}, "structure_after_r2scan": {"lattice_angstrom": [[11.347, 0.0, 0.0], [0.0, 11.347, 0.0], [0.0, 0.0, 30.531]], "sites_fractional": [["Al", 0.0163, 0.0521, 0.4788], ["Ga", 0.242, 0.222, 0.4439], ["Al", 0.0169, 0.5305, 0.4707], ["Ga", 0.2202, 0.7286, 0.4619], ["Al", 0.5614, 0.9785, 0.4812], ["Ga", 0.7229, 0.2216, 0.4665], ["Al", 0.5391, 0.526, 0.4694], ["Ga", 0.7481, 0.727, 0.4603], ["As", 0.1213, 0.3825, 0.4208], ["As", 0.399, 0.1118, 0.4159], ["As", 0.1204, 0.8863, 0.4206], ["As", 0.3759, 0.6192, 0.4238], ["As", 0.6248, 0.3752, 0.4186], ["As", 0.8743, 0.1214, 0.4219], ["As", 0.6314, 0.8696, 0.4182], ["As", 0.8818, 0.6145, 0.4159], ["Al", 0.995, 0.2498, 0.3732], ["Ga", 0.2523, 0.9991, 0.3717], ["Al", 0.0028, 0.7532, 0.3727], ["Ga", 0.2532, 0.4998, 0.3723], ["Al", 0.5021, 0.2541, 0.3708], ["Ga", 0.7528, 0.9997, 0.372], ["Al", 0.4957, 0.7484, 0.3735], ["Ga", 0.7496, 0.4937, 0.371], ["As", 0.1246, 0.125, 0.3252], ["As", 0.3754, 0.375, 0.3252], ["As", 0.1246, 0.625, 0.3252], ["As", 0.3754, 0.875, 0.3252], ["As", 0.6246, 0.125, 0.3252], ["As", 0.8754, 0.375, 0.3252], ["As", 0.6246, 0.625, 0.3252], ["As", 0.8754, 0.875, 0.3252], ["Al", 0.0, 0.0, 0.2788], ["Ga", 0.25, 0.25, 0.2788], ["Al", 0.0, 0.5, 0.2788], ["Ga", 0.25, 0.75, 0.2788], ["Al", 0.5, 0.0, 0.2788], ["Ga", 0.75, 0.25, 0.2788], ["Al", 0.5, 0.5, 0.2788], ["Ga", 0.75, 0.75, 0.2788], ["As", 0.1246, 0.375, 0.2323], ["As", 0.3754, 0.125, 0.2323], ["As", 0.1246, 0.875, 0.2323], ["As", 0.3754, 0.625, 0.2323], ["As", 0.6246, 0.375, 0.2323], ["As", 0.8754, 0.125, 0.2323], ["As", 0.6246, 0.875, 0.2323], ["As", 0.8754, 0.625, 0.2323], ["Al", 0.0, 0.25, 0.1858], ["Ga", 0.25, 0.0, 0.1858], ["Al", 0.0, 0.75, 0.1858], ["Ga", 0.25, 0.5, 0.1858], ["Al", 0.5, 0.25, 0.1858], ["Ga", 0.75, 0.0, 0.1858], ["Al", 0.5, 0.75, 0.1858], ["Ga", 0.75, 0.5, 0.1858], ["As", 0.1246, 0.125, 0.1394], ["As", 0.3754, 0.375, 0.1394], ["As", 0.1246, 0.625, 0.1394], ["As", 0.3754, 0.875, 0.1394], ["As", 0.6246, 0.125, 0.1394], ["As", 0.8754, 0.375, 0.1394], ["As", 0.6246, 0.625, 0.1394], ["As", 0.8754, 0.875, 0.1394], ["Al", 0.9914, 0.0131, 0.0935], ["Ga", 0.2477, 0.2473, 0.0908], ["Al", 0.9988, 0.5025, 0.0928], ["Ga", 0.2497, 0.7485, 0.0961], ["Al", 0.5021, 0.0006, 0.0893], ["Ga", 0.7479, 0.2467, 0.0906], ["Al", 0.5049, 0.4964, 0.0938], ["Ga", 0.7438, 0.7532, 0.0914], ["As", 0.1183, 0.3762, 0.0453], ["As", 0.3727, 0.1228, 0.0414], ["As", 0.1214, 0.8814, 0.0558], ["As", 0.3811, 0.6276, 0.0516], ["As", 0.6146, 0.3672, 0.0433], ["As", 0.8771, 0.1335, 0.0401], ["As", 0.6251, 0.8753, 0.0386], ["As", 0.8721, 0.6282, 0.0465], ["Al", 0.9738, 0.2914, 0.9922], ["Ga", 0.251, 0.9737, 0.0034], ["Al", 0.9919, 0.7764, 0.0086], ["Ga", 0.2722, 0.4871, 0.0084], ["Al", 0.4677, 0.2688, 0.9916], ["Ga", 0.7798, 0.9814, 0.9925], ["Al", 0.467, 0.7657, 0.9982], ["Ga", 0.7574, 0.4853, 0.0035], ["O", 0.4931, 0.6796, 0.5799], ["O", 0.5063, 0.5787, 0.7759], ["Zr", 0.2274, 0.774, 0.828], ["Zr", 0.4962, 0.25, 0.6427], ["O", 0.431, 0.2648, 0.7684], ["O", 0.8408, 0.7142, 0.596], ["O", 0.051, 0.9425, 0.5211], ["O", 0.6375, 0.1063, 0.4994], ["Zr", 0.5123, 0.4119, 0.7473], ["O", 0.3515, 0.7282, 0.8768], ["O", 0.4636, 0.1436, 0.8478], ["Zr", 0.1105, 0.1073, 0.9106], ["O", 0.8863, 0.3416, 0.8848], ["O", 0.175, 0.6492, 0.6979], ["O", 0.8558, 0.0661, 0.6784], ["O", 0.2063, 0.9493, 0.6914], ["O", 0.9773, 0.9745, 0.8839], ["O", 0.7991, 0.3725, 0.5959], ["O", 0.8856, 0.41, 0.9741], ["O", 0.5234, 0.4133, 0.6811], ["Zr", 0.1159, 0.4642, 0.8109], ["O", 0.9041, 0.6632, 0.8991], ["Zr", 0.7742, 0.2061, 0.6363], ["O", 0.359, 0.8493, 0.6209], ["Zr", 0.156, 0.5568, 0.6413], ["O", 0.9602, 0.1524, 0.5194], ["O", 0.752, 0.0437, 0.5999], ["O", 0.7668, 0.3115, 0.5142], ["O", 0.2154, 0.6138, 0.7979], ["O", 0.5201, 0.4246, 0.5103], ["O", 0.4647, 0.6808, 0.951], ["O", 0.5365, 0.2186, 0.9453], ["Zr", 0.6018, 0.036, 0.5691], ["Zr", 0.8769, 0.149, 0.7394], ["O", 0.5042, 0.9556, 0.9106], ["O", 0.9371, 0.4522, 0.8081], ["O", 0.723, 0.0738, 0.7617], ["O", 0.4819, 0.8115, 0.7399], ["O", 0.217, 0.3189, 0.8044], ["O", 0.0914, 0.6567, 0.4895], ["O", 0.1871, 0.3893, 0.6625], ["O", 0.2791, 0.7911, 0.5172], ["O", 0.93, 0.1857, 0.6053], ["O", 0.9932, 0.9456, 0.614], ["Zr", 0.6354, 0.3789, 0.5543], ["Zr", 0.6664, 0.7312, 0.5557], ["O", 0.4606, 0.084, 0.6059], ["O", 0.738, 0.5373, 0.7481], ["Zr", 0.3512, 0.6444, 0.7378], ["O", 0.3339, 0.8396, 0.9834], ["O", 0.5866, 0.697, 0.8556], ["Y", 0.8115, 0.8947, 0.6386], ["O", 0.1569, 0.0663, 0.843], ["O", 0.2524, 0.7957, 0.7554], ["Zr", 0.2981, 0.1746, 0.8256], ["Zr", 0.5767, 0.17, 0.7979], ["O", 0.4102, 0.4439, 0.8835], ["Zr", 0.3166, 0.7236, 0.5804], ["O", 0.1674, 0.1094, 0.4792], ["O", 0.0652, 0.8332, 0.8031], ["Zr", 0.0561, 0.0792, 0.5737], ["O", 0.1791, 0.997, 0.95], ["Zr", 0.9353, 0.3178, 0.5486], ["O", 0.2591, 0.1006, 0.7655], ["O", 0.7224, 0.4959, 0.8573], ["O", 0.9497, 0.6451, 0.7539], ["O", 0.1395, 0.1154, 0.6351], ["Zr", 0.2628, 0.7228, 0.9364], ["Zr", 0.8285, 0.5437, 0.6215], ["O", 0.235, 0.0166, 0.5704], ["Zr", 0.0106, 0.0064, 0.8172], ["O", 0.6166, 0.9344, 0.8265], ["O", 0.1427, 0.7831, 0.8877], ["Y", 0.5454, 0.562, 0.9055], ["O", 0.2399, 0.5534, 0.9521], ["O", 0.6162, 0.888, 0.5261], ["Zr", 0.5147, 0.5469, 0.6304], ["Zr", 0.2704, 0.396, 0.9115], ["O", 0.3402, 0.4694, 0.7348], ["Zr", 0.8473, 0.495, 0.9094], ["O", 0.6347, 0.2026, 0.677], ["O", 0.3204, 0.5676, 0.6156], ["O", 0.7008, 0.5262, 0.9474], ["O", 0.0576, 0.1867, 0.7047], ["O", 0.3543, 0.9015, 0.8185], ["O", 0.4922, 0.3927, 0.5997], ["Zr", 0.8079, 0.3149, 0.8281], ["Zr", 0.0513, 0.2908, 0.6434], ["O", 0.6258, 0.643, 0.4909], ["Zr", 0.7881, 0.6882, 0.7151], ["O", 0.9914, 0.0013, 0.7489], ["O", 0.3461, 0.1916, 0.6707], ["Zr", 0.6032, 0.1039, 0.905], ["O", 0.4354, 0.9703, 0.6838], ["O", 0.4424, 0.6619, 0.6789], ["O", 0.828, 0.3081, 0.7588], ["O", 0.0989, 0.2703, 0.5737], ["O", 0.0871, 0.7415, 0.9651], ["O", 0.8957, 0.5665, 0.6815], ["Zr", 0.9817, 0.8105, 0.9153], ["Y", 0.2374, 0.2888, 0.7284], ["Zr", 0.3087, 0.0317, 0.6375], ["O", 0.6701, 0.5476, 0.5801], ["O", 0.4985, 0.0368, 0.7623], ["O", 0.632, 0.3464, 0.7932], ["O", 0.0837, 0.4185, 0.7431], ["O", 0.944, 0.8207, 0.6934], ["O", 0.1373, 0.6931, 0.5928], ["Zr", 0.2641, 0.9724, 0.5098], ["O", 0.7304, 0.0416, 0.9411], ["Zr", 0.4903, 0.8534, 0.8607], ["O", 0.1393, 0.4624, 0.8754], ["Zr", 0.6325, 0.9145, 0.7615], ["O", 0.4294, 0.0037, 0.5108], ["Zr", 0.0436, 0.0124, 0.6801], ["Zr", 0.3446, 0.9553, 0.7446], ["Zr", 0.5153, 0.8239, 0.6659], ["O", 0.2468, 0.2219, 0.8923], ["O", 0.6278, 0.2204, 0.5887], ["O", 0.3543, 0.3674, 0.9771], ["O", 0.6253, 0.8563, 0.6101], ["Zr", 0.0663, 0.7604, 0.737], ["O", 0.6933, 0.185, 0.8519], ["O", 0.9647, 0.4642, 0.5169], ["O", 0.6888, 0.8463, 0.6964], ["Zr", 0.9141, 0.4515, 0.7366], ["O", 0.0455, 0.2242, 0.9497], ["O", 0.8862, 0.3169, 0.6772], ["O", 0.8191, 0.7574, 0.5143], ["Y", 0.9971, 0.7625, 0.5464], ["O", 0.005, 0.4709, 0.6151], ["O", 0.8972, 0.8657, 0.9755], ["O", 0.9207, 0.1585, 0.8096], ["O", 0.7256, 0.7541, 0.7761], ["Zr", 0.6659, 0.6047, 0.8061], ["O", 0.6818, 0.6191, 0.6604]]}, "definitions": "The barrier for holes is the channel's valence edge less the insulator's, and that for electrons is the insulator's conduction edge less the channel's. By our own rule, the glass's valence edge passes over one filled level for every 20 anions, which in oxides usually puts it 0.2 to 0.7 eV under the highest, and with nitrogen can put it further. Its conduction edge passes over up to as many empty levels that are spread over fewer than ten atoms.", "run_times": ["r²SCAN and HSE06 on the channel's crystal in our DFT code (8 atoms): 41 s on 16 vCPUs (AMD EPYC).", "melt, quench and vibrations of the glass with PET-MAD, 6 runs (103 atoms): 875 to 2,463 s each on 4 vCPUs (AMD EPYC, Intel Xeon).", "r²SCAN relaxation of the glass in our DFT code, 6 runs (103 atoms): 186 to 377 s each on 16 vCPUs (AMD EPYC).", "levels of the glass in our DFT code, once with HSE06 and twice with dielectric-dependent PBE0, 6 runs (103 atoms): 260 to 349 s each on 16 vCPUs (AMD EPYC, Intel Xeon).", "melt and quench of the insulator on the channel with PET-MAD, 10 runs (224 atoms): 934 to 1,354 s each on 16 vCPUs (AMD EPYC, Intel Xeon).", "r²SCAN relaxation of the stack in our DFT code, 10 runs (224 atoms): 198 to 638 s each on 16 vCPUs (AMD EPYC, Intel Xeon)."]}